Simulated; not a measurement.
{"material": "amorphous SiO₂/largely crystalline HfO₂ with an oxide layer of 50% Nb and 50% Sc, at 10.9×10¹⁴ cations/cm²", "family": "thinner and thicker dipole layers between amorphous silica and largely crystalline hafnia", "design": {"dopant": "Nb", "codopant": "Sc", "share": 50, "cations": 12}, "added_cations_1e14_per_cm2": {"Nb": 5.44, "Sc": 5.44}, "method": "Learned potentials made this structure. NEP89 quenched the two films, and PET-MAD relaxed them, and then, with every mass set to 25 u, melted the middle of the stack at 5000 K, held it at 3200 K for 4.5 ps, cooled it to 1400 K in 9 ps and then to 100 K, and relaxed it. r²SCAN at 500 eV (PAW, Γ point, dipole correction) then relaxed it for up to 12 steps, towards 0.12 eV/Å. Atoms tagged 0 stayed where the potentials put them, and those tagged 2 moved as one body. The undoped stacks' and crystalline oxides' values were calculated beforehand in the DFT code, with the same PAW files. A threshold shift is the vacuum step of a blank, which is the same stack with a layer of HfO₂, less this stack's. The blank's layer has as many cations as this one. What HSE06 adds to the blank is taken from a blank with eight. No cell was tested for whether bonds still join the silica to the hafnia.", "check_against_measurements": "At this dose the method failed its check. With La, Al and Y, mean shifts from the blank were 0.37 V off, where predicting no shift gives 0.29, though the three came out in the measured order. From the stack with no layer, which wasn't the check's zero, they were 0.20 V off. The measured values were interpolated or scaled from other doses, and the other elements and quantities are unchecked at this one. No measured shift was compared for Nb. Measured with Sc alone, in other stacks: −0.05 V for a whole film of its oxide, with fixed charge taken out (Adachi et al., ECS Transactions 11(4), 157, 2007).", "limits": "There is no silicon channel, gate metal or fixed charge, and the layer was put at the interface by hand. The potentials have no explicit long-range electrostatics. PET-MAD's energies favour large dipoles more than r²SCAN's do, so it probably exaggerates differences between layers. The slab's free faces can set its gap. The melt's height is fixed by an assumed volume for each oxide, which the added thickness mostly repeats.", "note": "This is one small glass. Its step scatters from glass to glass by 0.6 to 1.2 V, depending on the layer, so only the mean of many is a prediction. A state's shares are as the DFT code divides it among the atoms, and another division would give other shares.", "zero_of_the_shifts": "The blank only adds HfO₂ to HfO₂, which should shift nothing, yet its vacuum step lies 0.41 ± 0.05 V from that of the stack with no layer, for an unknown cause. So the zero of these shifts is unsure by about that much, and those from the blank were mostly more negative than the measured ones. This layer's mean shift is negative from the blank and positive from the stack with no layer, so the calculation doesn't show which way it moves a threshold.", "threshold_shift_of_all_cells_V": {"mean": -0.199, "standard_error": 0.065, "cells": 128, "mean_from_the_stack_with_no_layer": 0.211}, "r2SCAN": {"vacuum_step_hafnia_less_silica_eV": -0.711, "slab_gap_eV": 3.451, "highest_filled_state_shares": {"O": 0.93, "Si": 0.0, "Hf": 0.07, "Nb": 0.0, "Sc": 0.0}, "lowest_empty_state_shares": {"O": 0.33, "Si": 0.01, "Hf": 0.03, "Nb": 0.58, "Sc": 0.05}, "threshold_shift_V": -1.418, "largest_force_left_eV_per_angstrom": 0.089, "dopants": {"Nb": {"effective_coordination_number": 4.65, "oxygen_bond_angstrom": 1.914, "share_of_its_oxygens_on_Si": 0.19, "share_of_its_oxygens_on_Hf": 0.46}, "Sc": {"effective_coordination_number": 5.51, "oxygen_bond_angstrom": 2.106, "share_of_its_oxygens_on_Si": 0.17, "share_of_its_oxygens_on_Hf": 0.66}}, "Si_O_Si_bridges": 42, "oxygens_on_one_Si": 12, "O_O_bonds": 0}, "structure_from_the_learned_potentials": {"cell_angstrom": [10.5, 10.5, 31.0], "elements": "O Si O O O O O O O O O O O Si Si Si O O Si Si O O O O Si Si O Si Si O Si O Si O O O O Si O Si Si O O O Si O O O O O Si O O O O O O O Si O Si O Si O O Si Si Si Si O O O O Hf O O O Hf O O O Hf O O Hf O O Hf Hf O O Hf O O O O Hf O O O O Hf Hf O Hf O Hf Hf O Hf O O O Hf O O Hf O O Hf O O O Hf Hf O Hf O O O O Hf Hf O O Hf O O O O O Hf O O O O O O Nb Sc O O O O O O O O O O Nb O Sc O Sc O Nb Sc Sc O O O O Nb Sc Nb O Nb O O", "tags": "100110001110111100110010000011100110110001111101011010011110000111001100121121222111221122211111122121222221211212221121221121112212211221112221111111111111111111111111111111111111", "positions_angstrom": [[7.108, 2.058, 9.995], [8.002, 7.991, 6.231], [7.133, 3.147, 7.601], [7.914, 6.454, 9.531], [0.59, 4.355, 9.798], [8.863, 3.274, 5.694], [6.727, 7.056, 5.844], [1.797, 2.548, 8.68], [8.744, 5.933, 12.174], [1.343, 5.65, 13.484], [1.459, 6.58, 10.888], [3.029, 1.208, 6.766], [8.43, 0.569, 11.558], [6.91, 0.862, 11.062], [8.619, 4.527, 13.035], [1.441, 6.914, 12.501], [7.755, 9.486, 5.569], [6.931, 1.698, 5.345], [4.488, 4.924, 11.415], [3.924, 8.797, 12.403], [6.109, 5.636, 7.977], [7.339, 0.576, 7.705], [9.227, 3.232, 12.234], [2.779, 5.827, 8.582], [5.842, 5.8, 6.39], [6.678, 1.872, 8.472], [9.803, 2.257, 8.149], [6.895, 0.259, 6.146], [4.946, 9.203, 9.647], [1.077, 3.029, 15.798], [10.33, 2.912, 16.819], [10.271, 7.116, 8.362], [10.006, 3.238, 6.831], [10.037, 0.885, 13.294], [5.148, 3.448, 11.439], [5.298, 10.439, 6.148], [4.487, 5.474, 12.921], [5.883, 3.022, 12.776], [10.113, 4.796, 7.277], [2.876, 5.554, 6.982], [8.895, 7.682, 9.02], [5.474, 5.829, 10.532], [8.171, 8.492, 12.835], [6.04, 10.216, 10.371], [9.152, 7.514, 11.975], [7.052, 4.039, 13.193], [8.03, 8.326, 7.815], [3.047, 4.603, 10.805], [1.516, 6.285, 6.397], [4.039, 10.283, 12.972], [9.634, 1.695, 11.947], [4.183, 9.732, 8.314], [6.269, 1.455, 12.439], [0.881, 2.665, 6.182], [4.234, 6.1, 6.259], [9.238, 8.261, 10.494], [2.65, 7.926, 12.874], [3.886, 8.806, 10.78], [1.914, 5.349, 9.937], [3.01, 3.944, 6.789], [10.464, 6.344, 6.938], [6.355, 4.455, 5.574], [4.367, 0.51, 7.352], [9.224, 4.676, 14.521], [0.107, 1.807, 10.657], [6.316, 6.446, 9.329], [2.219, 2.569, 7.101], [7.271, 3.165, 5.989], [0.372, 2.767, 9.38], [5.78, 7.947, 9.151], [9.401, 7.14, 5.932], [5.075, 1.674, 8.254], [7.528, 7.845, 21.957], [9.175, 10.146, 25.227], [3.95, 2.759, 22.066], [0.324, 8.634, 22.145], [5.675, 8.683, 23.834], [9.426, 4.398, 21.669], [2.175, 0.906, 23.647], [2.176, 3.431, 23.836], [7.425, 0.94, 25.603], [5.063, 0.649, 14.422], [4.007, 5.288, 21.424], [4.525, 5.68, 18.385], [7.424, 7.564, 24.124], [3.923, 6.19, 25.595], [6.659, 4.062, 16.744], [3.962, 1.521, 20.154], [2.175, 10.148, 25.229], [3.926, 8.998, 25.655], [9.173, 0.9, 23.644], [5.605, 9.398, 21.482], [2.233, 8.129, 20.318], [7.277, 10.409, 21.893], [1.761, 7.387, 15.648], [10.173, 3.833, 19.874], [9.021, 9.438, 21.628], [3.925, 0.94, 25.599], [2.175, 8.681, 23.837], [5.679, 7.875, 20.051], [5.676, 6.157, 23.642], [0.396, 1.844, 20.119], [3.925, 2.315, 24.128], [9.175, 3.426, 23.839], [5.675, 4.9, 25.224], [7.422, 3.75, 25.654], [3.923, 7.567, 24.126], [2.359, 1.486, 16.88], [7.424, 8.998, 25.651], [3.788, 6.876, 20.122], [6.759, 5.31, 20.632], [0.426, 3.747, 25.654], [5.34, 3.08, 19.974], [5.676, 10.149, 25.227], [9.176, 8.677, 23.836], [0.422, 6.188, 25.604], [5.629, 4.032, 21.742], [0.459, 1.984, 18.017], [9.178, 6.15, 23.643], [2.194, 9.365, 21.829], [2.169, 6.155, 23.645], [3.926, 3.75, 25.654], [0.327, 2.619, 22.011], [0.346, 5.611, 18.856], [0.424, 7.561, 24.129], [1.784, 5.482, 17.215], [2.244, 4.198, 21.571], [3.959, 8.012, 22.034], [0.426, 8.997, 25.655], [7.424, 6.191, 25.595], [2.272, 2.756, 20.148], [2.174, 4.899, 25.227], [7.424, 2.313, 24.129], [1.993, 5.536, 19.925], [3.851, 0.039, 21.571], [0.425, 2.312, 24.128], [5.675, 3.432, 23.833], [3.444, 0.719, 15.465], [9.58, 9.354, 15.296], [3.134, 0.56, 18.533], [5.678, 0.906, 23.647], [9.175, 4.898, 25.228], [0.423, 0.938, 25.599], [5.669, 0.363, 20.0], [5.9, 1.537, 16.222], [0.079, 7.804, 12.68], [4.193, 5.264, 15.538], [4.422, 7.704, 15.729], [0.365, 8.27, 16.402], [1.959, 9.362, 18.737], [7.1, 10.484, 14.458], [7.714, 0.391, 18.216], [9.315, 6.103, 20.342], [6.855, 6.379, 14.898], [1.216, 9.95, 16.943], [3.598, 2.926, 17.302], [0.582, 5.113, 22.184], [7.456, 2.953, 21.93], [8.614, 8.641, 19.802], [3.312, 7.888, 18.182], [3.432, 6.448, 16.969], [7.615, 2.884, 18.834], [6.309, 4.532, 18.718], [9.873, 4.439, 17.246], [8.125, 5.504, 16.205], [9.032, 2.149, 16.196], [7.635, 7.09, 19.961], [4.889, 3.414, 16.003], [7.379, 1.37, 20.315], [9.288, 0.717, 20.558], [0.408, 7.691, 18.23], [4.925, 2.68, 14.042], [7.518, 6.245, 18.222], [7.469, 1.828, 17.244], [0.682, 5.302, 15.303], [8.727, 9.998, 13.838], [5.241, 8.048, 13.025], [5.154, 6.667, 14.352], [9.727, 6.743, 15.985], [1.384, 0.075, 20.392]]}, "structure_after_r2SCAN": {"cell_angstrom": [10.5, 10.5, 31.0], "elements": "O Si O O O O O O O O O O O Si Si Si O O Si Si O O O O Si Si O Si Si O Si O Si O O O O Si O Si Si O O O Si O O O O O Si O O O O O O O Si O Si O Si O O Si Si Si Si O O O O Hf O O O Hf O O O Hf O O Hf O O Hf Hf O O Hf O O O O Hf O O O O Hf Hf O Hf O Hf Hf O Hf O O O Hf O O Hf O O Hf O O O Hf Hf O Hf O O O O Hf Hf O O Hf O O O O O Hf O O O O O O Nb Sc O O O O O O O O O O Nb O Sc O Sc O Nb Sc Sc O O O O Nb Sc Nb O Nb O O", "tags": "100110001110111100110010000011100110110001111101011010011110000111001100121121222111221122211111122121222221211212221121221121112212211221112221111111111111111111111111111111111111", "positions_angstrom": [[7.123, 2.07, 9.986], [8.002, 7.991, 6.231], [7.133, 3.147, 7.601], [7.912, 6.454, 9.526], [0.595, 4.364, 9.79], [8.863, 3.274, 5.694], [6.727, 7.056, 5.844], [1.797, 2.548, 8.68], [8.782, 5.974, 12.176], [1.342, 5.687, 13.49], [1.491, 6.584, 10.888], [3.029, 1.208, 6.766], [8.455, 0.607, 11.562], [6.933, 0.88, 11.061], [8.65, 4.572, 13.043], [1.464, 6.934, 12.497], [7.755, 9.486, 5.569], [6.931, 1.698, 5.345], [4.491, 4.907, 11.416], [3.963, 8.801, 12.41], [6.109, 5.636, 7.977], [7.339, 0.576, 7.705], [9.28, 3.282, 12.242], [2.779, 5.827, 8.582], [5.842, 5.8, 6.39], [6.678, 1.872, 8.472], [9.803, 2.257, 8.149], [6.895, 0.259, 6.146], [4.958, 9.222, 9.654], [1.061, 3.164, 15.827], [10.307, 3.027, 16.842], [10.271, 7.116, 8.362], [10.006, 3.238, 6.831], [10.062, 0.935, 13.307], [5.168, 3.439, 11.417], [5.298, 10.439, 6.148], [4.48, 5.427, 12.932], [5.913, 3.046, 12.759], [10.113, 4.796, 7.277], [2.876, 5.554, 6.982], [8.895, 7.682, 9.02], [5.469, 5.826, 10.534], [8.205, 8.537, 12.84], [6.077, 10.224, 10.362], [9.18, 7.557, 11.981], [7.085, 4.068, 13.149], [8.03, 8.326, 7.815], [3.052, 4.58, 10.796], [1.516, 6.285, 6.397], [4.101, 10.25, 13.063], [9.66, 1.737, 11.96], [4.183, 9.732, 8.314], [6.294, 1.476, 12.433], [0.881, 2.665, 6.182], [4.234, 6.1, 6.259], [9.234, 8.278, 10.485], [2.7, 7.912, 12.875], [3.884, 8.887, 10.79], [1.926, 5.346, 9.941], [3.01, 3.944, 6.789], [10.464, 6.344, 6.938], [6.355, 4.455, 5.574], [4.367, 0.51, 7.352], [9.224, 4.741, 14.537], [0.124, 1.823, 10.661], [6.312, 6.446, 9.335], [2.219, 2.569, 7.101], [7.271, 3.165, 5.989], [0.373, 2.776, 9.379], [5.773, 7.949, 9.168], [9.401, 7.14, 5.932], [5.075, 1.674, 8.254], [7.493, 8.042, 21.963], [9.146, 10.391, 25.245], [3.919, 2.963, 22.083], [0.3, 8.801, 22.143], [5.646, 8.927, 23.852], [9.394, 4.603, 21.691], [2.146, 1.15, 23.665], [2.147, 3.675, 23.854], [7.397, 1.184, 25.621], [5.072, 0.725, 14.483], [3.972, 5.489, 21.446], [4.5, 5.844, 18.401], [7.395, 7.808, 24.142], [3.895, 6.435, 25.613], [6.644, 4.158, 16.763], [3.933, 1.708, 20.188], [2.147, 10.392, 25.246], [3.898, 9.243, 25.673], [9.144, 1.144, 23.662], [5.58, 9.589, 21.5], [2.239, 8.32, 20.308], [7.255, 10.595, 21.928], [1.773, 7.487, 15.655], [10.162, 4.013, 19.894], [8.988, 9.604, 21.641], [3.897, 1.185, 25.617], [2.147, 8.925, 23.854], [5.66, 8.068, 20.043], [5.647, 6.401, 23.66], [0.374, 2.024, 20.154], [3.896, 2.56, 24.146], [9.146, 3.67, 23.857], [5.646, 5.144, 25.242], [7.393, 3.994, 25.672], [3.895, 7.811, 24.143], [2.359, 1.648, 16.912], [7.395, 9.242, 25.668], [3.775, 7.05, 20.121], [6.694, 5.522, 20.626], [0.398, 3.992, 25.672], [5.305, 3.277, 19.998], [5.647, 10.393, 25.245], [9.148, 8.922, 23.854], [0.394, 6.433, 25.622], [5.588, 4.242, 21.755], [0.452, 2.121, 18.047], [9.15, 6.394, 23.661], [2.17, 9.542, 21.829], [2.141, 6.399, 23.663], [3.897, 3.994, 25.671], [0.321, 2.824, 22.03], [0.321, 5.76, 18.869], [0.396, 7.805, 24.147], [1.771, 5.604, 17.245], [2.201, 4.387, 21.586], [3.942, 8.208, 22.042], [0.397, 9.241, 25.673], [7.396, 6.436, 25.613], [2.247, 2.933, 20.164], [2.146, 5.143, 25.245], [7.395, 2.557, 24.147], [1.956, 5.726, 19.949], [3.82, 0.235, 21.604], [0.397, 2.556, 24.146], [5.646, 3.677, 23.851], [3.435, 0.902, 15.478], [9.578, 9.418, 15.292], [3.116, 0.716, 18.559], [5.649, 1.151, 23.664], [9.146, 5.142, 25.245], [0.394, 1.182, 25.617], [5.65, 0.565, 20.046], [5.91, 1.623, 16.246], [0.121, 7.855, 12.651], [4.15, 5.352, 15.552], [4.423, 7.791, 15.666], [0.378, 8.378, 16.414], [1.936, 9.53, 18.739], [7.111, 10.535, 14.472], [7.7, 0.536, 18.27], [9.264, 6.268, 20.347], [6.844, 6.397, 14.876], [1.213, 10.069, 16.92], [3.617, 3.066, 17.328], [0.55, 5.312, 22.205], [7.441, 3.184, 21.945], [8.59, 8.813, 19.807], [3.291, 8.045, 18.15], [3.408, 6.589, 16.96], [7.594, 3.04, 18.87], [6.268, 4.685, 18.728], [9.845, 4.548, 17.266], [8.126, 5.61, 16.233], [9.028, 2.238, 16.225], [7.591, 7.272, 19.941], [4.89, 3.503, 15.986], [7.364, 1.564, 20.378], [9.268, 0.897, 20.608], [0.4, 7.833, 18.242], [4.967, 2.734, 14.035], [7.498, 6.394, 18.209], [7.46, 1.965, 17.29], [0.676, 5.385, 15.32], [8.732, 10.059, 13.838], [5.283, 7.996, 12.939], [5.147, 6.685, 14.333], [9.741, 6.835, 16.005], [1.36, 0.253, 20.401]]}, "run_times": ["melt and quench of 2 cells with the learned potential PET-MAD, 64 runs (180 atoms): 2,268 to 5,567 s each on 4 vCPUs (AMD EPYC, Intel Xeon).", "r²SCAN relaxation, 128 runs (180 atoms): 93 to 1,139 s each on 16 vCPUs (AMD EPYC, Intel Xeon).", "HSE06 single point, 4 runs (180 atoms): 490 to 1,133 s each on 16 vCPUs (AMD EPYC, Intel Xeon)."]}